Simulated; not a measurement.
{"formula": "SrCuAlSe3", "space_group": "P2_1/m", "property": "orbital make-up of the electronic states", "method": {"name": "r²SCAN, with Löwdin's projections of the states", "program": "our DFT code", "known_error": "In our tests on 61 crystals, our DFT code and VASP agreed within 0.05 eV on a centre and 1 point on a share nine times in ten, but another choice of orbitals often changes a share by 10 to 60% of itself, and typically moves a centre by 0.1 eV, or by 0.3 for an early metal's d and 0.7 for a metal's p."}, "notes": ["Our DFT code projects the states on free atoms' orbitals, made orthogonal by Löwdin's method, and our own script averages over energy, so counts and shares are approximate.", "A shell's centre is the mean energy of the middle 80% of its filled states, over all its element's atoms, and its marks are the means around their 10% and 90% points. Its count includes its share of the bonds, so a formally empty shell has one too.", "Energies are from the valence-band top, and states are counted down to −12 eV, or −17 for Al 3p and Se 4p. A shell may have gaps between its marks, so its centre is a mean and needn't be a level. Weight in a distant band can pull a mark far out, and the centre too.", "The shares of the highest filled and the lowest empty state are means over any states that are degenerate with them. Those within 0.3 eV can differ, since a flatter band nearby can outweigh that state.", "The empty d shell of Sr is projected on for the shares, and not for the counts.", "The d shell of Sr is wide enough to take in part of the neighbours' states, so its weight in the filled states can be too high.", "These states are calculated without spin–orbit coupling, which would split Se 4p.", "The remaining notes are on the crystal's structure and ground state.", "r²SCAN puts Cu's and Ag's filled d levels too high, so such a compound's gap is typically 0.6 to 1.1 eV too narrow, and can close."], "caution": "Some of these results are doubtful; see the notes after them.", "structure": {"cell": {"a": 8.087, "b": 3.926, "c": 8.738, "beta": 105.47}, "sites": [["Sr", "2e", 0.1955, 0.25, 0.2542], ["Cu", "2e", 0.0667, 0.25, 0.5783], ["Al", "2e", 0.6674, 0.25, 0.1502], ["Se", "2e", 0.1213, 0.25, 0.8678], ["Se", "2e", 0.5529, 0.25, 0.8529], ["Se", "2e", 0.7532, 0.25, 0.4527]], "relaxed_in": "r²SCAN", "starting_structure": "a calculated one from the Open Quantum Materials Database"}, "values": {"filled_shells": {"Cu 3d": {"electrons_per_atom": 9.8, "centre_eV": -2.35, "lower_mark_eV": -3.9, "upper_mark_eV": -1.1}, "Al 3p": {"electrons_per_atom": 1.7, "centre_eV": null, "lower_mark_eV": null, "upper_mark_eV": -2.8}, "Se 4p": {"electrons_per_atom": 4.9, "centre_eV": -3.43, "lower_mark_eV": -5.8, "upper_mark_eV": -1.3}}, "shares_within_0.3_eV_of_the_valence_band_top_percent": {"Se 4p": 55, "Cu 3d": 39, "Sr 4d": 3, "the rest": 2}, "shares_within_0.3_eV_of_the_conduction_band_bottom_percent": {"Sr 4d": 23, "Se 4p": 21, "Cu 3d": 2, "Al 3p": 1, "the rest": 53}, "shares_of_the_highest_filled_state_percent": {"Se 4p": 60, "Cu 3d": 37, "Sr 4d": 3, "the rest": 1}, "shares_of_the_lowest_empty_state_percent": {"Sr 4d": 32, "Se 4p": 16, "Cu 3d": 2, "Al 3p": 1, "the rest": 49}}, "ground_state": {"method": "r²SCAN", "program": "our DFT code", "energy_above_hull_meV_per_atom": 95, "magnetic_order": "none"}, "notes_on_the_results": {"notes": ["Part of Al 3p lies far down, among the s bands, which pull its lower mark down to −13.9 eV, and can pull its centre too, which comes out at −7.24 eV, so neither is given as a value.", "The rest of the states lies in shells that aren't named, such as most elements' outer s, or in no orbital, as between the atoms. At the conduction-band bottom it is so large that the named shells are a poor description. Most metals' empty p shells aren't projected on, so their neighbours' counts and shares take in part of that weight."]}, "run_times": {"this_property": ["Our DFT code, r²SCAN single point with density of states, 2 runs (12 atoms, 84 k-points, 686-point k-mesh for the density of states): 30 to 34 s each on 16 vCPUs (AMD EPYC).", "Of these, the runs added for the analysis of the shells (methods run: r²SCAN) used 9.1 vCPU-minutes.", "Of these, the runs added for the analysis of the band edges (methods run: r²SCAN) used 8.0 vCPU-minutes.", "A calculation may also rest on runs that weren't added for it."]}}